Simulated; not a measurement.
{"formula": "FeRh4Ir", "space_group": "Pmmm", "property": "electric field gradients and quadrupole couplings", "method": {"name": "r²SCAN", "program": "dft", "known_error": "In our tests on 74 crystals, none a known magnet or with a U, 83 quadrupole couplings lay typically 10% from the measured ones, but small ones can be far off, and in four salts with nearly degenerate d orbitals Fe's Mössbauer splittings were mostly 1.6 to 3 times too large."}, "notes": ["Spin–orbit coupling is left out, which can move the gradients at and beside Ir. In our tests it moved some heavy elements' by next to nothing, and Bi's in Bi₂Se₃ by over half.", "The gradients are those of the magnetic state, whose order, uneven filling of the orbitals or slight distortion can give a site a gradient or an asymmetry that the structure's symmetry forbids.", "The remaining notes are on the crystal's structure and ground state.", "r²SCAN puts the magnetic metals Cr, Fe and Co too low in energy beside many of their compounds, so one that has been made can seem unstable, most of all where that element is among its competing phases.", "r²SCAN can give a metal moments that are too large, or that the real one lacks, and can choose the wrong order."], "caution": "Some of these results are doubtful; see the notes after them.", "structure": {"cell": {"a": 2.691, "b": 3.764, "c": 8.08}, "sites": [["Fe", "1a", 0, 0, 0], ["Rh", "2q", 0, 0, 0.3314], ["Rh", "2t", 0.5, 0.5, 0.1627], ["Ir", "1h", 0.5, 0.5, 0.5]], "relaxed_in": "r²SCAN", "starting_structure": "a calculated one from the Alexandria database"}, "values": {"sites": null}, "ground_state": {"method": "r²SCAN", "program": "dft", "energy_above_hull_meV_per_atom": 60, "magnetic_order": "antiferromagnetic"}, "notes_on_the_results": {"notes": ["The gradients are for atoms at rest. Vzz is the tensor's principal value of largest size, in 10²¹ V/m², and η its asymmetry. C_Q is the size of eQVzz/h, for ¹⁹¹Ir, which has spin 3/2 and Q = +816 mb (Stone, IAEA, INDC(NDS)-0833, 2021). A site's number counts its element's sites in the structure's order. None is given as a value, since a gradient at Ir didn't settle.", "The gradient at Ir didn't settle, since its Vzz of about +0.87 changes by 0.28 on a coarser mesh of k-points.", "Vzz at other sites: Fe −0.97, Rh1 −2.33, Rh2 +0.42.", "At another element's site that isn't called unsure, a coarser mesh of k-points may change the gradient by up to a quarter, or by 0.04 × 10²¹ V/m² where it is small."]}, "run_times": {"this_property": ["r²SCAN single point with electric field gradients, 2 runs (12 atoms, spin-polarised, 800 eV cutoff): 78 s (504 k-points) and 1.9 min (1,152 k-points) on 16 vCPUs (AMD EPYC)."]}}